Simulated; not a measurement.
{"formula": "CaAgPuCl6", "space_group": "P-31c", "property": "magnetic ground state among collinear orders", "method": {"name": "r²SCAN+rVV10", "program": "dft", "known_error": "On compounds of Ce, Yb and the actinides in our tests, it told rightly whether a magnet has a net moment or is an antiferromagnet in 29 of 41, and gave moments to 30 of 43 that have no magnetic order."}, "notes": ["The moments are spins alone, and a site's is that within a sphere whose radius is about 0.4 of its atom's shortest bond.", "The values with spin–orbit coupling rest on a further run, with no atom moved and the spins started along c. All the others leave it out. A small change in an actinide's spin doesn't show that the coupling matters little.", "A partly filled 5f shell has several states in r²SCAN, and a calculation can end in one that is up to 0.1 eV per atom above the lowest, with another gap and another ranking of the magnetic orders.", "The moments on plutonium are the spins alone, without the orbital moment, which opposes the spin and is usually as large or larger. The real moments on plutonium, and their order, may be quite different, or they may vanish. With five 5f electrons plutonium's real moment is about 1 μB at most, and with six it is zero, so a larger spin here doesn't mean a larger real moment.", "r²SCAN puts the filled 5f levels of plutonium too high and the empty ones too low, so the real gap may be much wider than r²SCAN's, as it was by 1.5 to 2 eV in our tests of three dioxides.", "With spin–orbit coupling a gap in r²SCAN+rVV10 is usually too narrow, so it needn't be nearer the real one than the gap without."], "caution": "Some of these results are doubtful; see the notes after them.", "values": {"magnetic_order": "ferromagnetic", "kind_of_order_is_decided_in_this_method": false, "net_moment_μB_per_formula_unit": 5.0, "magnetisation_T": 0.24, "site_moments_μB": {"Pu": 4.71}, "with_spin_orbit": {"sizes_of_spin_moments_μB": {"Pu": 4.54}, "net_spin_moment_μB_per_formula_unit": 4.86}, "without_it_on_the_same_k_points": {"sizes_of_spin_moments_μB": {"Pu": 4.71}, "net_spin_moment_μB_per_formula_unit": 5.0}}, "structure": {"cell": {"a": 6.943, "c": 11.661}, "sites": [["Ag", "2b", 0, 0, 0], ["Ca", "2c", "1/3", "2/3", 0.25], ["Pu", "2d", "2/3", "1/3", 0.25], ["Cl", "12i", -0.0003, 0.3389, 0.6243]], "relaxed_in": "r²SCAN+rVV10", "starting_structure": "a calculated one from the Alexandria database"}, "ground_state": {"method": "r²SCAN+rVV10", "program": "dft", "energy_above_hull_meV_per_atom": 60}, "notes_on_the_results": {"notes": ["The lowest orders that were compared lie within 1 meV per magnetic atom of each other, so in this method the crystal would order only below about 10 K, if at all, unless other pairs of spins couple more strongly.", "The magnetic order is undecided, since the lowest states are too close to rank with confidence. One of them has opposed spins and no net moment, and the values are for another.", "This is the lowest state found from 19 collinear starts. With the two compared states relaxed and with the full k-points, the best other state, in which the share of Pu–Pu pairs that are opposed is half at 6.92 Å and all at 7.06 Å, lies 0.1 meV per Pu higher.", "Parallel spins gain 275 meV per Pu on leaving the crystal's symmetry, under which the electrons share a degenerate level's orbitals equally. That comes from filling some of those orbitals rather than others, together with the distortion, and mostly from the filling if the atoms hardly move.", "Spin–orbit coupling, which the search of orders leaves out, splits an f shell's levels by itself, so the real crystal may gain nothing by distorting.", "A distortion to a lower symmetry strains the crystal by up to 0.6% and shifts atoms by up to 0.01 Å, which is averaged out in the structure that is given."]}}